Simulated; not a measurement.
{"material": "amorphous Ti₀.₆Zn₀.₄O₁.₆ on GaN", "family": "amorphous insulators on GaN and silicon carbide", "design": {"channel": "GaN", "host": "Ti", "guest": "Zn", "share": 0.4, "nitrogen": 0}, "what": "one periodic stack of amorphous Ti₀.₆Zn₀.₄O₁.₆ and GaN(0001), with two interfaces", "formula": "Ga120Ti27Zn18H18N120O81", "method": "Quenched from the melt with the learned potential PET-MAD, and partly relaxed in r²SCAN with the channel's inner planes held. The barriers use this stack's line-up, HSE06 edges for the channel, and dielectric-dependent PBE0 edges for the vibrating glass. The channel is two mirrored halves, whose backs are capped with hydrogen and face each other across a gap.", "check_against_measurements": {"summary": "Barriers for holes were compared with 18 photoemission values from three groups, mostly of simple oxides on GaN. A change of insulator within one group's values was 0.63 eV off, against 1.03 eV for predicting no change, but among the metal oxides alone it was hardly better than predicting no change. Barriers for electrons failed the same check (1.6 eV off, no better than no change), and oxynitrides, the interface's own dipole and the other properties are unchecked.", "properties": {"barrier for holes": {"bar": "missed, with an error in a change of 0.63 eV, where 0.5 was allowed and predicting no change gives 1.03", "least_change_taken_as_resolved": "0.65 eV"}}, "failed": {"barrier for electrons": "an error in a change of 1.63 eV, against a bar of 0.50 and 1.60 for predicting no change"}}, "caveats": ["The hybrid's gaps of these glasses can miss those of real films by about 2 eV either way. Silica's is 9.9 eV against a measured 8.9 (Afanas'ev and Stesmans, 2000), and MgO's barriers on GaN are 2.3 eV for holes and 0.1 for electrons, against a measured 1.2 and 2.8 (Supardan and colleagues, 2019)."], "caution": "Some of these results are doubtful; see the notes after them.", "against_photoemission": "This very pair wasn't compared. In the check's TiO₂ on GaN, the insulator's conduction edge over the channel's valence edge is 0.53 eV above one group's measured value, and the barrier for holes is 0.34 eV above one group's measured value. This design may miss by another amount.", "quench_ps": 14.4, "barriers_ev": {"electrons": 0.952, "holes": 0.823}, "r2scan_gap_at_one_k_point_ev": 2.367, "largest_force_left_ev_angstrom": 0.08, "structure_from_learned_potential": {"lattice_angstrom": [[9.567, 5.524, 0.0], [-9.567, 5.524, 0.0], [0.0, 0.0, 46.347]], "sites_fractional": [["Ga", 0.9972, 0.5001, 0.6045], ["Ga", 0.1641, 0.8317, 0.6051], ["Ga", 0.9991, 0.9974, 0.6052], ["Ga", 0.1628, 0.3295, 0.6038], ["Ga", 0.3309, 0.6677, 0.6043], ["Ga", 0.3286, 0.162, 0.6069], ["Ga", 0.498, 0.5004, 0.6038], ["Ga", 0.6627, 0.8308, 0.605], ["Ga", 0.497, 0.9981, 0.6054], ["Ga", 0.6619, 0.3281, 0.6059], ["Ga", 0.8315, 0.6659, 0.6052], ["Ga", 0.8331, 0.1647, 0.6063], ["N", 0.1648, 0.666, 0.5909], ["N", 0.3313, 0.9986, 0.5915], ["N", 0.1651, 0.163, 0.5912], ["N", 0.329, 0.4987, 0.5916], ["N", 0.4984, 0.8334, 0.5909], ["N", 0.4947, 0.3298, 0.5924], ["N", 0.6664, 0.6659, 0.5907], ["N", 0.8324, 0.9983, 0.5921], ["N", 0.666, 0.1636, 0.5922], ["N", 0.8274, 0.4968, 0.5916], ["N", 0.9976, 0.8314, 0.5913], ["N", 0.9961, 0.3326, 0.5915], ["Ga", 0.1666, 0.6669, 0.5491], ["Ga", 0.3332, 0.0, 0.5496], ["Ga", 0.1669, 0.1657, 0.5493], ["Ga", 0.3328, 0.5, 0.5492], ["Ga", 0.5001, 0.8338, 0.5492], ["Ga", 0.4991, 0.3323, 0.5498], ["Ga", 0.6672, 0.6669, 0.5491], ["Ga", 0.8334, 0.9999, 0.5497], ["Ga", 0.6668, 0.1662, 0.5498], ["Ga", 0.8321, 0.4996, 0.5495], ["Ga", 0.9997, 0.8331, 0.5493], ["Ga", 0.999, 0.3331, 0.5493], ["N", 0.0, 0.5, 0.5355], ["N", 0.1667, 0.8333, 0.5355], ["N", 0.0, 0.0, 0.5355], ["N", 0.1667, 0.3333, 0.5355], ["N", 0.3333, 0.6667, 0.5355], ["N", 0.3333, 0.1667, 0.5355], ["N", 0.5, 0.5, 0.5355], ["N", 0.6667, 0.8333, 0.5355], ["N", 0.5, 0.0, 0.5355], ["N", 0.6667, 0.3333, 0.5355], ["N", 0.8333, 0.6667, 0.5355], ["N", 0.8333, 0.1667, 0.5355], ["Ga", 0.0, 0.5, 0.4933], ["Ga", 0.1667, 0.8333, 0.4933], ["Ga", 0.0, 0.0, 0.4933], ["Ga", 0.1667, 0.3333, 0.4933], ["Ga", 0.3333, 0.6667, 0.4933], ["Ga", 0.3333, 0.1667, 0.4933], ["Ga", 0.5, 0.5, 0.4933], ["Ga", 0.6667, 0.8333, 0.4933], ["Ga", 0.5, 0.0, 0.4933], ["Ga", 0.6667, 0.3333, 0.4933], ["Ga", 0.8333, 0.6667, 0.4933], ["Ga", 0.8333, 0.1667, 0.4933], ["N", 0.1667, 0.6667, 0.4795], ["N", 0.3333, 1.0, 0.4795], ["N", 0.1667, 0.1667, 0.4795], ["N", 0.3333, 0.5, 0.4795], ["N", 0.5, 0.8333, 0.4795], ["N", 0.5, 0.3333, 0.4795], ["N", 0.6667, 0.6667, 0.4795], ["N", 0.8333, 1.0, 0.4795], ["N", 0.6667, 0.1667, 0.4795], ["N", 0.8333, 0.5, 0.4795], ["N", 0.0, 0.8333, 0.4795], ["N", 1.0, 0.3333, 0.4795], ["Ga", 0.1667, 0.6667, 0.4373], ["Ga", 0.3333, 1.0, 0.4373], ["Ga", 0.1667, 0.1667, 0.4373], ["Ga", 0.3333, 0.5, 0.4373], ["Ga", 0.5, 0.8333, 0.4373], ["Ga", 0.5, 0.3333, 0.4373], ["Ga", 0.6667, 0.6667, 0.4373], ["Ga", 0.8333, 1.0, 0.4373], ["Ga", 0.6667, 0.1667, 0.4373], ["Ga", 0.8333, 0.5, 0.4373], ["Ga", 0.0, 0.8333, 0.4373], ["Ga", 1.0, 0.3333, 0.4373], ["N", 0.0, 0.5, 0.4235], ["N", 0.1667, 0.8333, 0.4235], ["N", 0.0, 0.0, 0.4235], ["N", 0.1667, 0.3333, 0.4235], ["N", 0.3333, 0.6667, 0.4235], ["N", 0.3333, 0.1667, 0.4235], ["N", 0.5, 0.5, 0.4235], ["N", 0.6667, 0.8333, 0.4235], ["N", 0.5, 0.0, 0.4235], ["N", 0.6667, 0.3333, 0.4235], ["N", 0.8333, 0.6667, 0.4235], ["N", 0.8333, 0.1667, 0.4235], ["Ga", 0.0, 0.5, 0.3812], ["Ga", 0.1667, 0.8333, 0.3812], ["Ga", 0.0, 0.0, 0.3812], ["Ga", 0.1667, 0.3333, 0.3812], ["Ga", 0.3333, 0.6667, 0.3812], ["Ga", 0.3333, 0.1667, 0.3812], ["Ga", 0.5, 0.5, 0.3812], ["Ga", 0.6667, 0.8333, 0.3812], ["Ga", 0.5, 0.0, 0.3812], ["Ga", 0.6667, 0.3333, 0.3812], ["Ga", 0.8333, 0.6667, 0.3812], ["Ga", 0.8333, 0.1667, 0.3812], ["N", 0.1667, 0.6667, 0.3674], ["N", 0.3333, 1.0, 0.3674], ["N", 0.1667, 0.1667, 0.3674], ["N", 0.3333, 0.5, 0.3674], ["N", 0.5, 0.8333, 0.3674], ["N", 0.5, 0.3333, 0.3674], ["N", 0.6667, 0.6667, 0.3674], ["N", 0.8333, 1.0, 0.3674], ["N", 0.6667, 0.1667, 0.3674], ["N", 0.8333, 0.5, 0.3674], ["N", 0.0, 0.8333, 0.3674], ["N", 1.0, 0.3333, 0.3674], ["H", 0.3333, 1.0, 0.3454], ["H", 0.1667, 0.1667, 0.3454], ["H", 0.3333, 0.5, 0.3454], ["H", 0.5, 0.8333, 0.3454], ["H", 0.6667, 0.6667, 0.3454], ["H", 0.6667, 0.1667, 0.3454], ["H", 0.8333, 0.5, 0.3454], ["H", 0.0, 0.8333, 0.3454], ["H", 1.0, 0.3333, 0.3454], ["Ga", 0.0006, 0.5045, 0.9997], ["Ga", 0.1671, 0.8395, 0.9995], ["Ga", 0.0077, 0.0066, 0.998], ["Ga", 0.1633, 0.3353, 0.0], ["Ga", 0.3326, 0.6676, 0.0016], ["Ga", 0.3382, 0.1736, 0.0001], ["Ga", 0.4981, 0.5024, 0.0027], ["Ga", 0.6643, 0.8352, 0.0013], ["Ga", 0.4958, 0.9992, 0.0007], ["Ga", 0.667, 0.3386, 0.9997], ["Ga", 0.8282, 0.6676, 0.0007], ["Ga", 0.8283, 0.1713, 0.9944], ["N", 0.1663, 0.6718, 0.0134], ["N", 0.3317, 0.0035, 0.0142], ["N", 0.17, 0.1726, 0.0138], ["N", 0.3295, 0.5001, 0.0149], ["N", 0.4984, 0.8341, 0.0151], ["N", 0.5022, 0.3378, 0.0145], ["N", 0.6636, 0.6694, 0.0155], ["N", 0.8365, 0.0065, 0.0104], ["N", 0.6645, 0.1683, 0.0124], ["N", 0.8343, 0.5038, 0.0139], ["N", 0.9981, 0.8357, 0.0128], ["N", 0.9943, 0.3334, 0.0124], ["Ga", 0.1664, 0.6675, 0.0558], ["Ga", 0.3331, 0.0003, 0.0561], ["Ga", 0.1674, 0.1676, 0.0557], ["Ga", 0.3325, 0.4996, 0.0565], ["Ga", 0.4998, 0.8333, 0.0566], ["Ga", 0.5004, 0.3334, 0.0564], ["Ga", 0.6664, 0.6671, 0.0568], ["Ga", 0.8347, 0.0022, 0.0545], ["Ga", 0.6673, 0.167, 0.0551], ["Ga", 0.8335, 0.5004, 0.0559], ["Ga", 0.9999, 0.834, 0.0554], ["Ga", 0.9985, 0.3327, 0.055], ["N", 0.0, 0.5, 0.0698], ["N", 0.1667, 0.8333, 0.0698], ["N", 0.0, 0.0, 0.0698], ["N", 0.1667, 0.3333, 0.0698], ["N", 0.3333, 0.6667, 0.0698], ["N", 0.3333, 0.1667, 0.0698], ["N", 0.5, 0.5, 0.0698], ["N", 0.6667, 0.8333, 0.0698], ["N", 0.5, 0.0, 0.0698], ["N", 0.6667, 0.3333, 0.0698], ["N", 0.8333, 0.6667, 0.0698], ["N", 0.8333, 0.1667, 0.0698], ["Ga", 0.0, 0.5, 0.1121], ["Ga", 0.1667, 0.8333, 0.1121], ["Ga", 0.0, 0.0, 0.1121], ["Ga", 0.1667, 0.3333, 0.1121], ["Ga", 0.3333, 0.6667, 0.1121], ["Ga", 0.3333, 0.1667, 0.1121], ["Ga", 0.5, 0.5, 0.1121], ["Ga", 0.6667, 0.8333, 0.1121], ["Ga", 0.5, 0.0, 0.1121], ["Ga", 0.6667, 0.3333, 0.1121], ["Ga", 0.8333, 0.6667, 0.1121], ["Ga", 0.8333, 0.1667, 0.1121], ["N", 0.1667, 0.6667, 0.1259], ["N", 0.3333, 1.0, 0.1259], ["N", 0.1667, 0.1667, 0.1259], ["N", 0.3333, 0.5, 0.1259], ["N", 0.5, 0.8333, 0.1259], ["N", 0.5, 0.3333, 0.1259], ["N", 0.6667, 0.6667, 0.1259], ["N", 0.8333, 1.0, 0.1259], ["N", 0.6667, 0.1667, 0.1259], ["N", 0.8333, 0.5, 0.1259], ["N", 0.0, 0.8333, 0.1259], ["N", 1.0, 0.3333, 0.1259], ["Ga", 0.1667, 0.6667, 0.1681], ["Ga", 0.3333, 1.0, 0.1681], ["Ga", 0.1667, 0.1667, 0.1681], ["Ga", 0.3333, 0.5, 0.1681], ["Ga", 0.5, 0.8333, 0.1681], ["Ga", 0.5, 0.3333, 0.1681], ["Ga", 0.6667, 0.6667, 0.1681], ["Ga", 0.8333, 1.0, 0.1681], ["Ga", 0.6667, 0.1667, 0.1681], ["Ga", 0.8333, 0.5, 0.1681], ["Ga", 0.0, 0.8333, 0.1681], ["Ga", 1.0, 0.3333, 0.1681], ["N", 0.0, 0.5, 0.1819], ["N", 0.1667, 0.8333, 0.1819], ["N", 0.0, 0.0, 0.1819], ["N", 0.1667, 0.3333, 0.1819], ["N", 0.3333, 0.6667, 0.1819], ["N", 0.3333, 0.1667, 0.1819], ["N", 0.5, 0.5, 0.1819], ["N", 0.6667, 0.8333, 0.1819], ["N", 0.5, 0.0, 0.1819], ["N", 0.6667, 0.3333, 0.1819], ["N", 0.8333, 0.6667, 0.1819], ["N", 0.8333, 0.1667, 0.1819], ["Ga", 0.0, 0.5, 0.2242], ["Ga", 0.1667, 0.8333, 0.2242], ["Ga", 0.0, 0.0, 0.2242], ["Ga", 0.1667, 0.3333, 0.2242], ["Ga", 0.3333, 0.6667, 0.2242], ["Ga", 0.3333, 0.1667, 0.2242], ["Ga", 0.5, 0.5, 0.2242], ["Ga", 0.6667, 0.8333, 0.2242], ["Ga", 0.5, 0.0, 0.2242], ["Ga", 0.6667, 0.3333, 0.2242], ["Ga", 0.8333, 0.6667, 0.2242], ["Ga", 0.8333, 0.1667, 0.2242], ["N", 0.1667, 0.6667, 0.238], ["N", 0.3333, 1.0, 0.238], ["N", 0.1667, 0.1667, 0.238], ["N", 0.3333, 0.5, 0.238], ["N", 0.5, 0.8333, 0.238], ["N", 0.5, 0.3333, 0.238], ["N", 0.6667, 0.6667, 0.238], ["N", 0.8333, 1.0, 0.238], ["N", 0.6667, 0.1667, 0.238], ["N", 0.8333, 0.5, 0.238], ["N", 0.0, 0.8333, 0.238], ["N", 1.0, 0.3333, 0.238], ["H", 0.3333, 1.0, 0.26], ["H", 0.1667, 0.1667, 0.26], ["H", 0.3333, 0.5, 0.26], ["H", 0.5, 0.8333, 0.26], ["H", 0.6667, 0.6667, 0.26], ["H", 0.6667, 0.1667, 0.26], ["H", 0.8333, 0.5, 0.26], ["H", 0.0, 0.8333, 0.26], ["H", 1.0, 0.3333, 0.26], ["O", 0.1086, 0.915, 0.7447], ["O", 0.8341, 0.3923, 0.7427], ["O", 0.3686, 0.1402, 0.9096], ["O", 0.7342, 0.5345, 0.8021], ["O", 0.0726, 0.4103, 0.8424], ["Zn", 0.5163, 0.9951, 0.7234], ["Zn", 0.1656, 0.6865, 0.9418], ["Ti", 0.2342, 0.8787, 0.8393], ["O", 0.8346, 0.5188, 0.6917], ["O", 0.1551, 0.828, 0.6449], ["O", 0.6813, 0.6099, 0.8567], ["O", 0.2065, 0.0349, 0.8468], ["Ti", 0.6014, 0.0121, 0.8496], ["Zn", 0.8996, 0.3533, 0.8674], ["O", 0.2987, 0.966, 0.6912], ["O", 0.5585, 0.4398, 0.9111], ["O", 0.3471, 0.7039, 0.7945], ["Ti", 0.0233, 0.9616, 0.8339], ["O", 0.5939, 0.7038, 0.7982], ["O", 0.1273, 0.4287, 0.7406], ["O", 0.6217, 0.9254, 0.745], ["O", 0.4279, 0.0058, 0.8538], ["Zn", 0.6819, 0.1613, 0.6649], ["O", 0.0772, 0.0386, 0.9602], ["Zn", 0.8154, 0.8322, 0.665], ["O", 0.7986, 0.8027, 0.747], ["O", 0.5629, 0.8375, 0.8597], ["O", 0.3199, 0.6503, 0.9611], ["O", 0.0415, 0.1341, 0.8232], ["O", 0.938, 0.3437, 0.9087], ["Ti", 0.4883, 0.6539, 0.6647], ["Ti", 0.6614, 0.458, 0.8374], ["Ti", 0.2332, 0.7557, 0.7767], ["O", 0.6468, 0.8069, 0.6441], ["Ti", 0.4724, 0.4844, 0.7173], ["O", 0.3031, 0.13, 0.6468], ["O", 0.0354, 0.2977, 0.6952], ["Ti", 0.1656, 0.8182, 0.7215], ["Zn", 0.3934, 0.7215, 0.8819], ["O", 0.1629, 0.6805, 0.6897], ["Zn", 0.4033, 0.5708, 0.7793], ["O", 0.0367, 0.7841, 0.8382], ["Ti", 0.3538, 0.8443, 0.6678], ["O", 0.3697, 0.1769, 0.9606], ["Ti", 0.8462, 0.4118, 0.935], ["O", 0.835, 0.6711, 0.6461], ["Ti", 0.759, 0.1348, 0.9142], ["O", 0.0701, 0.5879, 0.7951], ["O", 0.4712, 0.9525, 0.9625], ["Zn", 0.3844, 0.1496, 0.8683], ["Ti", 0.68, 0.8278, 0.7216], ["O", 0.6068, 0.1816, 0.7026], ["Zn", 0.933, 0.6047, 0.8192], ["O", 0.0886, 0.9534, 0.9073], ["Ti", 0.2055, 0.0202, 0.9398], ["Zn", 0.6017, 0.7123, 0.8395], ["O", 0.6433, 0.3101, 0.6455], ["Ti", 0.1533, 0.993, 0.6715], ["O", 0.7774, 0.6645, 0.9629], ["O", 0.8038, 0.9472, 0.6967], ["O", 0.4772, 0.6547, 0.9187], ["O", 0.6186, 0.6705, 0.6937], ["Ti", 0.92, 0.9349, 0.9006], ["O", 0.9158, 0.0904, 0.9122], ["O", 0.9978, 0.9926, 0.6462], ["O", 0.5367, 0.3817, 0.6925], ["Zn", 0.415, 0.4311, 0.88], ["Ti", 0.6473, 0.6736, 0.9423], ["O", 0.1284, 0.2906, 0.6422], ["Ti", 0.9933, 0.6499, 0.6684], ["O", 0.8678, 0.5422, 0.9116], ["O", 0.3527, 0.5253, 0.6914], ["O", 0.351, 0.6936, 0.6444], ["O", 0.6368, 0.0161, 0.8128], ["O", 0.4836, 0.505, 0.962], ["Ti", 0.4743, 0.8321, 0.9378], ["O", 0.1774, 0.8571, 0.9587], ["O", 0.9468, 0.3061, 0.786], ["Zn", 0.063, 0.2774, 0.9249], ["O", 0.5055, 0.5212, 0.6434], ["Ti", 0.0655, 0.2963, 0.8113], ["O", 0.9553, 0.8938, 0.7968], ["O", 0.3317, 0.8723, 0.7435], ["O", 0.3759, 0.5617, 0.8545], ["O", 0.4729, 0.835, 0.6917], ["O", 0.6149, 0.9614, 0.914], ["Zn", 0.5967, 0.8763, 0.7856], ["Ti", 0.5254, 0.2774, 0.9299], ["Zn", 0.4626, 0.2008, 0.6733], ["O", 0.0928, 0.6604, 0.7448], ["O", 0.0029, 0.5266, 0.9595], ["O", 0.9951, 0.5305, 0.6433], ["O", 0.8183, 0.1971, 0.9548], ["Ti", 0.246, 0.5696, 0.8314], ["O", 0.0293, 0.8236, 0.6911], ["Ti", 0.3372, 0.4992, 0.9409], ["O", 0.3172, 0.7758, 0.9137], ["Zn", 0.6861, 0.6261, 0.7717], ["O", 0.4802, 0.3348, 0.8512], ["O", 0.1224, 0.1231, 0.693], ["Zn", 0.6684, 0.4949, 0.6613], ["Zn", 0.7471, 0.5885, 0.8936], ["O", 0.173, 0.3586, 0.9603], ["O", 0.2538, 0.8916, 0.8007], ["O", 0.5043, 0.621, 0.7441], ["Ti", 0.1292, 0.2544, 0.7256], ["O", 0.8131, 0.4465, 0.8484], ["O", 0.6359, 0.4801, 0.7401], ["Ti", 0.9743, 0.9399, 0.7599], ["O", 0.8361, 0.1547, 0.647], ["O", 0.4892, 0.9982, 0.6458], ["Ti", 0.9984, 0.4551, 0.7616], ["O", 0.244, 0.4332, 0.8015], ["Zn", 0.1755, 0.5162, 0.701], ["Ti", 0.0044, 0.173, 0.6662], ["O", 0.7695, 0.7635, 0.9111], ["O", 0.242, 0.714, 0.8499], ["O", 0.264, 0.3908, 0.9083], ["O", 0.3143, 0.3323, 0.7323], ["O", 0.0281, 0.1251, 0.7523], ["O", 0.6297, 0.8099, 0.9615], ["O", 0.6638, 0.2459, 0.9145], ["Ti", 0.7062, 0.3941, 0.7178], ["O", 0.7545, 0.1509, 0.8707], ["O", 0.6763, 0.3637, 0.9601], ["O", 0.8958, 0.9216, 0.862]]}, "structure_after_r2scan": {"lattice_angstrom": [[9.567, 5.524, 0.0], [-9.567, 5.524, 0.0], [0.0, 0.0, 46.347]], "sites_fractional": [["Ga", 0.9975, 0.4988, 0.6047], ["Ga", 0.1644, 0.8303, 0.6052], ["Ga", 0.9994, 0.9962, 0.6055], ["Ga", 0.1633, 0.3282, 0.6041], ["Ga", 0.3316, 0.6664, 0.6045], ["Ga", 0.3287, 0.1602, 0.6072], ["Ga", 0.4986, 0.4986, 0.604], ["Ga", 0.6631, 0.8292, 0.6053], ["Ga", 0.4976, 0.9968, 0.6055], ["Ga", 0.6625, 0.3266, 0.606], ["Ga", 0.832, 0.6646, 0.6055], ["Ga", 0.8339, 0.1633, 0.6065], ["N", 0.1655, 0.6648, 0.5911], ["N", 0.3319, 0.9973, 0.5916], ["N", 0.1655, 0.1619, 0.5914], ["N", 0.3298, 0.4976, 0.5918], ["N", 0.499, 0.8322, 0.591], ["N", 0.495, 0.328, 0.5925], ["N", 0.6667, 0.6646, 0.5909], ["N", 0.8327, 0.9969, 0.5922], ["N", 0.6668, 0.1623, 0.5923], ["N", 0.828, 0.4958, 0.5918], ["N", 0.9981, 0.8303, 0.5915], ["N", 0.9969, 0.3314, 0.5917], ["Ga", 0.1667, 0.6668, 0.5492], ["Ga", 0.3332, 0.9999, 0.5497], ["Ga", 0.167, 0.1656, 0.5495], ["Ga", 0.3328, 0.4999, 0.5493], ["Ga", 0.5002, 0.8337, 0.5493], ["Ga", 0.499, 0.332, 0.5499], ["Ga", 0.6674, 0.6669, 0.5492], ["Ga", 0.8334, 0.9997, 0.5498], ["Ga", 0.6669, 0.166, 0.5498], ["Ga", 0.8322, 0.4996, 0.5497], ["Ga", 0.9997, 0.833, 0.5495], ["Ga", 0.9991, 0.333, 0.5495], ["N", 0.0, 0.5, 0.5355], ["N", 0.1667, 0.8333, 0.5355], ["N", 0.0, 0.0, 0.5355], ["N", 0.1667, 0.3333, 0.5355], ["N", 0.3333, 0.6667, 0.5355], ["N", 0.3333, 0.1667, 0.5355], ["N", 0.5, 0.5, 0.5355], ["N", 0.6667, 0.8333, 0.5355], ["N", 0.5, 0.0, 0.5355], ["N", 0.6667, 0.3333, 0.5355], ["N", 0.8333, 0.6667, 0.5355], ["N", 0.8333, 0.1667, 0.5355], ["Ga", 0.0, 0.5, 0.4933], ["Ga", 0.1667, 0.8333, 0.4933], ["Ga", 0.0, 0.0, 0.4933], ["Ga", 0.1667, 0.3333, 0.4933], ["Ga", 0.3333, 0.6667, 0.4933], ["Ga", 0.3333, 0.1667, 0.4933], ["Ga", 0.5, 0.5, 0.4933], ["Ga", 0.6667, 0.8333, 0.4933], ["Ga", 0.5, 0.0, 0.4933], ["Ga", 0.6667, 0.3333, 0.4933], ["Ga", 0.8333, 0.6667, 0.4933], ["Ga", 0.8333, 0.1667, 0.4933], ["N", 0.1667, 0.6667, 0.4795], ["N", 0.3333, 1.0, 0.4795], ["N", 0.1667, 0.1667, 0.4795], ["N", 0.3333, 0.5, 0.4795], ["N", 0.5, 0.8333, 0.4795], ["N", 0.5, 0.3333, 0.4795], ["N", 0.6667, 0.6667, 0.4795], ["N", 0.8333, 1.0, 0.4795], ["N", 0.6667, 0.1667, 0.4795], ["N", 0.8333, 0.5, 0.4795], ["N", 0.0, 0.8333, 0.4795], ["N", 1.0, 0.3333, 0.4795], ["Ga", 0.1667, 0.6667, 0.4373], ["Ga", 0.3333, 1.0, 0.4373], ["Ga", 0.1667, 0.1667, 0.4373], ["Ga", 0.3333, 0.5, 0.4373], ["Ga", 0.5, 0.8333, 0.4373], ["Ga", 0.5, 0.3333, 0.4373], ["Ga", 0.6667, 0.6667, 0.4373], ["Ga", 0.8333, 1.0, 0.4373], ["Ga", 0.6667, 0.1667, 0.4373], ["Ga", 0.8333, 0.5, 0.4373], ["Ga", 0.0, 0.8333, 0.4373], ["Ga", 1.0, 0.3333, 0.4373], ["N", 0.0, 0.5, 0.4235], ["N", 0.1667, 0.8333, 0.4235], ["N", 0.0, 0.0, 0.4235], ["N", 0.1667, 0.3333, 0.4235], ["N", 0.3333, 0.6667, 0.4235], ["N", 0.3333, 0.1667, 0.4235], ["N", 0.5, 0.5, 0.4235], ["N", 0.6667, 0.8333, 0.4235], ["N", 0.5, 0.0, 0.4235], ["N", 0.6667, 0.3333, 0.4235], ["N", 0.8333, 0.6667, 0.4235], ["N", 0.8333, 0.1667, 0.4235], ["Ga", 0.0, 0.5, 0.3812], ["Ga", 0.1667, 0.8333, 0.3812], ["Ga", 0.0, 0.0, 0.3812], ["Ga", 0.1667, 0.3333, 0.3812], ["Ga", 0.3333, 0.6667, 0.3812], ["Ga", 0.3333, 0.1667, 0.3812], ["Ga", 0.5, 0.5, 0.3812], ["Ga", 0.6667, 0.8333, 0.3812], ["Ga", 0.5, 0.0, 0.3812], ["Ga", 0.6667, 0.3333, 0.3812], ["Ga", 0.8333, 0.6667, 0.3812], ["Ga", 0.8333, 0.1667, 0.3812], ["N", 0.1667, 0.6667, 0.3674], ["N", 0.3333, 1.0, 0.3674], ["N", 0.1667, 0.1667, 0.3674], ["N", 0.3333, 0.5, 0.3674], ["N", 0.5, 0.8333, 0.3674], ["N", 0.5, 0.3333, 0.3674], ["N", 0.6667, 0.6667, 0.3674], ["N", 0.8333, 1.0, 0.3674], ["N", 0.6667, 0.1667, 0.3674], ["N", 0.8333, 0.5, 0.3674], ["N", 0.0, 0.8333, 0.3674], ["N", 1.0, 0.3333, 0.3674], ["H", 0.3333, 1.0, 0.3454], ["H", 0.1667, 0.1667, 0.3454], ["H", 0.3333, 0.5, 0.3454], ["H", 0.5, 0.8333, 0.3454], ["H", 0.6667, 0.6667, 0.3454], ["H", 0.6667, 0.1667, 0.3454], ["H", 0.8333, 0.5, 0.3454], ["H", 0.0, 0.8333, 0.3454], ["H", 1.0, 0.3333, 0.3454], ["Ga", 0.0027, 0.5055, 0.9998], ["Ga", 0.1692, 0.8398, 0.9997], ["Ga", 0.0106, 0.0074, 0.9983], ["Ga", 0.166, 0.3368, 0.9998], ["Ga", 0.3351, 0.6682, 0.0015], ["Ga", 0.3401, 0.1742, 1.0], ["Ga", 0.5005, 0.5034, 0.0026], ["Ga", 0.6666, 0.8364, 0.0015], ["Ga", 0.4978, 0.0, 0.0006], ["Ga", 0.6693, 0.3392, 0.9996], ["Ga", 0.8306, 0.669, 0.0009], ["Ga", 0.8309, 0.172, 0.9949], ["N", 0.1689, 0.6724, 0.0135], ["N", 0.3337, 0.0044, 0.0142], ["N", 0.1725, 0.1742, 0.0138], ["N", 0.3322, 0.5011, 0.0149], ["N", 0.5004, 0.8351, 0.0151], ["N", 0.5045, 0.3389, 0.0144], ["N", 0.6656, 0.6705, 0.0156], ["N", 0.8391, 0.0072, 0.0106], ["N", 0.6666, 0.169, 0.0125], ["N", 0.8362, 0.5047, 0.0139], ["N", 0.0006, 0.8365, 0.0131], ["N", 0.9971, 0.3347, 0.0124], ["Ga", 0.1667, 0.6676, 0.0558], ["Ga", 0.3334, 0.0005, 0.056], ["Ga", 0.1678, 0.1679, 0.0557], ["Ga", 0.3327, 0.4997, 0.0565], ["Ga", 0.4999, 0.8335, 0.0566], ["Ga", 0.5006, 0.3336, 0.0562], ["Ga", 0.6665, 0.6672, 0.0568], ["Ga", 0.8351, 0.0023, 0.0546], ["Ga", 0.6673, 0.167, 0.0551], ["Ga", 0.8336, 0.5005, 0.0558], ["Ga", 0.0002, 0.834, 0.0555], ["Ga", 0.9989, 0.3328, 0.055], ["N", 0.0, 0.5, 0.0698], ["N", 0.1667, 0.8333, 0.0698], ["N", 0.0, 0.0, 0.0698], ["N", 0.1667, 0.3333, 0.0698], ["N", 0.3333, 0.6667, 0.0698], ["N", 0.3333, 0.1667, 0.0698], ["N", 0.5, 0.5, 0.0698], ["N", 0.6667, 0.8333, 0.0698], ["N", 0.5, 0.0, 0.0698], ["N", 0.6667, 0.3333, 0.0698], ["N", 0.8333, 0.6667, 0.0698], ["N", 0.8333, 0.1667, 0.0698], ["Ga", 0.0, 0.5, 0.1121], ["Ga", 0.1667, 0.8333, 0.1121], ["Ga", 0.0, 0.0, 0.1121], ["Ga", 0.1667, 0.3333, 0.1121], ["Ga", 0.3333, 0.6667, 0.1121], ["Ga", 0.3333, 0.1667, 0.1121], ["Ga", 0.5, 0.5, 0.1121], ["Ga", 0.6667, 0.8333, 0.1121], ["Ga", 0.5, 0.0, 0.1121], ["Ga", 0.6667, 0.3333, 0.1121], ["Ga", 0.8333, 0.6667, 0.1121], ["Ga", 0.8333, 0.1667, 0.1121], ["N", 0.1667, 0.6667, 0.1259], ["N", 0.3333, 1.0, 0.1259], ["N", 0.1667, 0.1667, 0.1259], ["N", 0.3333, 0.5, 0.1259], ["N", 0.5, 0.8333, 0.1259], ["N", 0.5, 0.3333, 0.1259], ["N", 0.6667, 0.6667, 0.1259], ["N", 0.8333, 1.0, 0.1259], ["N", 0.6667, 0.1667, 0.1259], ["N", 0.8333, 0.5, 0.1259], ["N", 0.0, 0.8333, 0.1259], ["N", 1.0, 0.3333, 0.1259], ["Ga", 0.1667, 0.6667, 0.1681], ["Ga", 0.3333, 1.0, 0.1681], ["Ga", 0.1667, 0.1667, 0.1681], ["Ga", 0.3333, 0.5, 0.1681], ["Ga", 0.5, 0.8333, 0.1681], ["Ga", 0.5, 0.3333, 0.1681], ["Ga", 0.6667, 0.6667, 0.1681], ["Ga", 0.8333, 1.0, 0.1681], ["Ga", 0.6667, 0.1667, 0.1681], ["Ga", 0.8333, 0.5, 0.1681], ["Ga", 0.0, 0.8333, 0.1681], ["Ga", 1.0, 0.3333, 0.1681], ["N", 0.0, 0.5, 0.1819], ["N", 0.1667, 0.8333, 0.1819], ["N", 0.0, 0.0, 0.1819], ["N", 0.1667, 0.3333, 0.1819], ["N", 0.3333, 0.6667, 0.1819], ["N", 0.3333, 0.1667, 0.1819], ["N", 0.5, 0.5, 0.1819], ["N", 0.6667, 0.8333, 0.1819], ["N", 0.5, 0.0, 0.1819], ["N", 0.6667, 0.3333, 0.1819], ["N", 0.8333, 0.6667, 0.1819], ["N", 0.8333, 0.1667, 0.1819], ["Ga", 0.0, 0.5, 0.2242], ["Ga", 0.1667, 0.8333, 0.2242], ["Ga", 0.0, 0.0, 0.2242], ["Ga", 0.1667, 0.3333, 0.2242], ["Ga", 0.3333, 0.6667, 0.2242], ["Ga", 0.3333, 0.1667, 0.2242], ["Ga", 0.5, 0.5, 0.2242], ["Ga", 0.6667, 0.8333, 0.2242], ["Ga", 0.5, 0.0, 0.2242], ["Ga", 0.6667, 0.3333, 0.2242], ["Ga", 0.8333, 0.6667, 0.2242], ["Ga", 0.8333, 0.1667, 0.2242], ["N", 0.1667, 0.6667, 0.238], ["N", 0.3333, 1.0, 0.238], ["N", 0.1667, 0.1667, 0.238], ["N", 0.3333, 0.5, 0.238], ["N", 0.5, 0.8333, 0.238], ["N", 0.5, 0.3333, 0.238], ["N", 0.6667, 0.6667, 0.238], ["N", 0.8333, 1.0, 0.238], ["N", 0.6667, 0.1667, 0.238], ["N", 0.8333, 0.5, 0.238], ["N", 0.0, 0.8333, 0.238], ["N", 1.0, 0.3333, 0.238], ["H", 0.3333, 1.0, 0.26], ["H", 0.1667, 0.1667, 0.26], ["H", 0.3333, 0.5, 0.26], ["H", 0.5, 0.8333, 0.26], ["H", 0.6667, 0.6667, 0.26], ["H", 0.6667, 0.1667, 0.26], ["H", 0.8333, 0.5, 0.26], ["H", 0.0, 0.8333, 0.26], ["H", 1.0, 0.3333, 0.26], ["O", 0.1164, 0.9132, 0.7446], ["O", 0.8401, 0.3887, 0.7429], ["O", 0.3753, 0.1336, 0.9099], ["O", 0.7471, 0.5295, 0.8023], ["O", 0.0844, 0.4032, 0.8424], ["Zn", 0.5239, 0.9883, 0.7232], ["Zn", 0.1706, 0.6853, 0.9417], ["Ti", 0.2463, 0.8729, 0.8394], ["O", 0.8378, 0.5152, 0.6919], ["O", 0.1565, 0.8254, 0.645], ["O", 0.693, 0.6042, 0.8565], ["O", 0.2204, 0.0294, 0.8472], ["Ti", 0.6141, 0.0051, 0.85], ["Zn", 0.91, 0.346, 0.8672], ["O", 0.3002, 0.9626, 0.6911], ["O", 0.5613, 0.4331, 0.9109], ["O", 0.3604, 0.7025, 0.7939], ["Ti", 0.0379, 0.9575, 0.8339], ["O", 0.6017, 0.6938, 0.7982], ["O", 0.133, 0.4256, 0.7408], ["O", 0.6256, 0.9158, 0.7453], ["O", 0.4399, 0.9977, 0.8543], ["Zn", 0.6837, 0.1582, 0.6648], ["O", 0.0826, 0.0366, 0.9609], ["Zn", 0.8156, 0.8273, 0.6654], ["O", 0.8065, 0.7948, 0.7476], ["O", 0.5757, 0.8309, 0.8605], ["O", 0.3266, 0.6517, 0.9612], ["O", 0.0604, 0.1323, 0.8227], ["O", 0.946, 0.3432, 0.909], ["Ti", 0.4902, 0.6496, 0.6647], ["Ti", 0.6737, 0.4516, 0.8375], ["Ti", 0.2426, 0.7513, 0.7765], ["O", 0.6476, 0.8047, 0.6444], ["Ti", 0.477, 0.4783, 0.717], ["O", 0.3046, 0.1266, 0.647], ["O", 0.0387, 0.2917, 0.6957], ["Ti", 0.1702, 0.8134, 0.7218], ["Zn", 0.4031, 0.7194, 0.8818], ["O", 0.1634, 0.6748, 0.6899], ["Zn", 0.4124, 0.5654, 0.7787], ["O", 0.0496, 0.7796, 0.8391], ["Ti", 0.355, 0.8412, 0.6677], ["O", 0.3731, 0.1766, 0.9607], ["Ti", 0.8515, 0.4102, 0.9351], ["O", 0.8361, 0.6683, 0.6464], ["Ti", 0.7676, 0.1336, 0.9148], ["O", 0.0822, 0.583, 0.7956], ["O", 0.4771, 0.9563, 0.9623], ["Zn", 0.399, 0.1429, 0.8684], ["Ti", 0.6858, 0.8187, 0.7226], ["O", 0.6107, 0.1766, 0.7028], ["Zn", 0.9448, 0.602, 0.8193], ["O", 0.0935, 0.9507, 0.9077], ["Ti", 0.2102, 0.0184, 0.9402], ["Zn", 0.6094, 0.7035, 0.8394], ["O", 0.645, 0.3066, 0.6456], ["Ti", 0.154, 0.986, 0.6714], ["O", 0.7847, 0.671, 0.9631], ["O", 0.8084, 0.9396, 0.6976], ["O", 0.484, 0.656, 0.9187], ["O", 0.6212, 0.6655, 0.6935], ["Ti", 0.9269, 0.934, 0.9004], ["O", 0.9247, 0.0899, 0.9127], ["O", 0.9984, 0.9894, 0.6464], ["O", 0.5408, 0.3773, 0.6926], ["Zn", 0.42, 0.4213, 0.8794], ["Ti", 0.6544, 0.679, 0.9424], ["O", 0.1324, 0.2888, 0.6427], ["Ti", 0.9939, 0.6439, 0.669], ["O", 0.8727, 0.5427, 0.9126], ["O", 0.3564, 0.5226, 0.6917], ["O", 0.3524, 0.6902, 0.6446], ["O", 0.6488, 0.0081, 0.8132], ["O", 0.4913, 0.5096, 0.9621], ["Ti", 0.4804, 0.8351, 0.9378], ["O", 0.1821, 0.8554, 0.959], ["O", 0.9548, 0.3014, 0.7863], ["Zn", 0.0747, 0.2774, 0.9239], ["O", 0.5074, 0.5174, 0.6437], ["Ti", 0.0765, 0.2912, 0.8108], ["O", 0.9683, 0.888, 0.7969], ["O", 0.3373, 0.8668, 0.743], ["O", 0.3855, 0.5547, 0.8543], ["O", 0.4715, 0.8326, 0.692], ["O", 0.6225, 0.9602, 0.9141], ["Zn", 0.5968, 0.8643, 0.7861], ["Ti", 0.5302, 0.2725, 0.9297], ["Zn", 0.4647, 0.1959, 0.6733], ["O", 0.0976, 0.657, 0.7455], ["O", 0.0076, 0.5258, 0.9598], ["O", 0.9952, 0.5255, 0.6435], ["O", 0.8215, 0.1946, 0.9552], ["Ti", 0.2564, 0.5634, 0.8313], ["O", 0.0316, 0.8185, 0.6913], ["Ti", 0.3448, 0.5011, 0.9406], ["O", 0.3235, 0.7736, 0.9136], ["Zn", 0.6964, 0.6186, 0.7721], ["O", 0.4923, 0.3288, 0.8518], ["O", 0.1234, 0.1167, 0.6934], ["Zn", 0.6719, 0.4913, 0.6616], ["Zn", 0.75, 0.5848, 0.8941], ["O", 0.1809, 0.3608, 0.9602], ["O", 0.2636, 0.8862, 0.8007], ["O", 0.5141, 0.6172, 0.7437], ["Ti", 0.1331, 0.2452, 0.7252], ["O", 0.8258, 0.4425, 0.8488], ["O", 0.6395, 0.4722, 0.7404], ["Ti", 0.9814, 0.9354, 0.7601], ["O", 0.8393, 0.1528, 0.6472], ["O", 0.4913, 0.9959, 0.6459], ["Ti", 0.0056, 0.45, 0.7619], ["O", 0.2538, 0.4302, 0.8011], ["Zn", 0.1785, 0.5111, 0.7012], ["Ti", 0.007, 0.1694, 0.6661], ["O", 0.7741, 0.7625, 0.9107], ["O", 0.2555, 0.7087, 0.8502], ["O", 0.2722, 0.3899, 0.9081], ["O", 0.3183, 0.3275, 0.7321], ["O", 0.035, 0.121, 0.753], ["O", 0.6341, 0.813, 0.9617], ["O", 0.6719, 0.244, 0.9147], ["Ti", 0.711, 0.3875, 0.7183], ["O", 0.7653, 0.1456, 0.8712], ["O", 0.681, 0.3626, 0.9602], ["O", 0.9089, 0.9219, 0.8616]]}, "definitions": "The barrier for holes is the channel's valence edge less the insulator's, and that for electrons is the insulator's conduction edge less the channel's. By our own rule, the glass's valence edge passes over one filled level for every 20 anions, which in oxides usually puts it 0.2 to 0.7 eV under the highest, and with nitrogen can put it further. Its conduction edge passes over up to as many empty levels that are spread over fewer than ten atoms.", "notes_on_the_results": {"known_limit": "Against 12 measured cases on GaN and SiC, ten of this method's conduction edges were within about 0.8 eV, as often high as low. MgO's was about 3 eV too low, and that of an oxide of Al and Ti 1.5 eV too high. So a change in the barrier for electrons between insulators was no better than predicting none. "}, "run_times": ["r²SCAN and HSE06 on the channel's crystal (4 atoms): 11 s on 16 vCPUs (Intel Xeon).", "melt, quench and vibrations of the glass with PET-MAD, 6 runs (117 atoms): 964 to 1,126 s each on 4 vCPUs (Intel Xeon).", "r²SCAN relaxation of the glass in the DFT code, 6 runs (117 atoms): 205 to 996 s each on 16 vCPUs (AMD EPYC, Intel Xeon).", "levels of the glass in the DFT code, once with HSE06 and twice with dielectric-dependent PBE0, 6 runs (117 atoms): 366 to 647 s each on 16 vCPUs (AMD EPYC, Intel Xeon).", "melt and quench of the insulator on the channel with PET-MAD, 10 runs (294 atoms): 1,125 to 1,702 s each on 16 vCPUs (AMD EPYC).", "r²SCAN relaxation of the stack in the DFT code, 10 runs (384 atoms): 372 to 814 s each on 16 vCPUs (AMD EPYC, Intel Xeon)."]}